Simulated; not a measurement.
{"formula": "AgPdPtF6", "space_group": "P4_2nm", "property": "band gap", "method": {"name": "HSE06, without phonons or spin–orbit coupling", "program": "dft", "known_error": "In our one test on a magnet of a 4d or 5d metal HSE06's gap was about 2 eV wider than the measured one, and in 44 magnetic insulators of 3d metals it missed by 0.7 eV on average."}, "notes": ["HSE06's band edges were sought on its k-mesh, at points where the ground state's bands lie at or near their edges, and where its own levels pointed to a narrower gap. So a place that symmetry doesn't fix is usually taken from those bands, and is only rough.", "Spin–orbit coupling, which is left out, may change this gap.", "Coordinates of k are in the reciprocal axes of the conventional cell.", "The remaining notes are on the crystal's structure and ground state.", "r²SCAN can choose the wrong magnetic order, or give one to a crystal that really has none."], "structure": {"cell": {"a": 5.021, "c": 10.644}, "sites": [["Ag", "2a", 0, 0, 0], ["Pd", "2a", 0, 0, 0.3272], ["Pt", "2a", 0, 0, 0.6682], ["F", "4c", 0.1746, 0.1746, 0.5231], ["F", "4c", 0.1875, 0.1875, 0.8102], ["F", "4c", 0.2224, 0.2224, 0.1702]], "relaxed_in": "r²SCAN", "starting_structure": "a calculated one from the Alexandria database"}, "values": {"band_gap_eV": 1.25, "gap_type": "direct", "valence_top_at": "near k = (0.19, 0.19, 0.5)", "conduction_bottom_at": "near k = (0.19, 0.19, 0.5)", "least_direct_gap_eV": 1.25, "band_gap_with_spin_orbit_eV": null}, "ground_state": {"method": "r²SCAN", "program": "dft", "energy_above_hull_meV_per_atom": 111, "band_gap_eV": 0.14, "band_gap_with_spin_orbit_eV": 0.16, "magnetic_order": "ferromagnetic"}, "notes_on_the_results": {"notes": ["Both edges belong to the minority spin.", "The valence bands are as high at Z, to within 0.01 eV.", "HSE06 with spin–orbit coupling isn't set up here for magnets. The change that the coupling makes in r²SCAN would leave a gap of 1.27 eV, but what it does to this partly filled shell there needn't hold in HSE06."]}, "run_times": {"this_property": ["HSE06 single point with band energies (18 atoms, 32 k-points, bands at 1 k-point, spin-polarised): 45 s on 16 vCPUs (AMD EPYC)."]}}